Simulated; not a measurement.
{"formula": "CrH2F2", "space_group": "C2/m", "property": "magnetic ground state among collinear orders", "method": {"name": "r²SCAN+U+rVV10 (U = 1 eV on Cr)", "program": "dft", "known_error": "On oxides and halides with a U in our tests, it told rightly whether a magnet has a net moment or is an antiferromagnet in 158 of 184, missed measured ordered moments by 0.3 μB on average, and gave an order to 10 of 11 that really have none. Its competing phases and elements may have used any of our builds. Put on one zero, their energies agreed within 0.13 meV per atom in nine of ten, but about one magnetic run in fifty ended in another state."}, "notes": ["The moments are spins alone, and a site's is that within a sphere whose radius is about 0.4 of its atom's shortest bond.", "In our tests on five chlorides and bromides, the gap in r²SCAN with a U was up to 1.5 eV too narrow. We have tested no fluoride, whose gap may be several eV too narrow."], "caution": "Some of these results are doubtful; see the notes after them.", "values": {"magnetic_order": "antiferromagnetic", "kind_of_order_is_decided_in_this_method": true, "net_moment_μB_per_formula_unit": 0.0, "site_moments_μB": {"Cr": [3.11, -3.11]}, "list_of_orders": [{"order": "the ground state's order (spins opposed in all of the Cr–Cr pairs at 3.05 Å, all at 6.09 Å, none at 6.11 Å and none at 6.54 Å)", "energy_meV_per_magnetic_atom": -0.6}, {"order": "spins opposed in all of the Cr–Cr pairs at 3.05 Å, all at 6.09 Å, none at 6.11 Å and all at 6.54 Å", "energy_meV_per_magnetic_atom": -0.6}, {"order": "spins opposed in half of the Cr–Cr pairs at 3.05 Å, all at 6.09 Å, all at 6.11 Å and half at 6.54 Å", "energy_meV_per_magnetic_atom": -0.5}, {"order": "spins opposed in none of the Cr–Cr pairs at 3.05 Å, all at 6.09 Å, none at 6.11 Å and none at 6.54 Å", "energy_meV_per_magnetic_atom": -0.4}, {"order": "parallel spins", "energy_meV_per_magnetic_atom": 0}]}, "structure": {"cell": {"a": 6.566, "b": 3.036, "c": 6.07, "beta": 99.43}, "sites": [["Cr", "2a", 0, 0, 0], ["H", "4i", 0.0574, 0, 0.5149], ["F", "4i", 0.3366, 0, 0.8499]], "relaxed_in": "r²SCAN+U+rVV10 (U = 1 eV on Cr)", "starting_structure": "a calculated one from the Alexandria database"}, "ground_state": {"method": "r²SCAN+U+rVV10", "program": "dft", "energy_above_hull_meV_per_atom": 78}, "notes_on_the_results": {"notes": ["By their coarse meshes of k-points, the list's energies can be several meV off.", "The lowest calculated mixture of competing phases rests on the fitted energy of Cr, with which that metal's compounds are usually off by 0.1 eV for each of its atoms, and seldom by over 0.3. Alloys and other metal-rich compounds of Cr are left out in r²SCAN+U+rVV10, and one of them might lower the mixture.", "Spins are opposed in all of the Cr–Cr pairs at 3.04 Å and in half at 3.62 Å. The spins form (011) layers 1.4 Å apart, two up and two down.", "This is the lowest state found from 15 collinear starts. The list's distances and energies, per Cr, are from rougher runs with fewer k-points, on the structure relaxed from parallel spins. With the two compared states relaxed and with the full k-points, this state lies 1.5 meV per Cr below parallel spins. The list leaves out further states, from −0.4 up.", "The electrons with a U may settle in several states, and this is the lowest that a search found in this cell."]}}